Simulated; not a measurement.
{"formula": "MgZn7Se8", "space_group": "F-43m", "property": "a dopant's or impurity's charge states, levels and formation energy", "of": {"defect": "Mo on Mg's site"}, "series": ["Guests on Mg's site in MgZn7Se8 (F-43m)", "Mo on Mg's site in different crystals"], "results": {"r²SCAN": {"method": {"name": "r²SCAN supercell at one k-point, searched from several starting structures in PBEsol, corrected for its size, and set against HSE06's band edges, with the energies of the states that are stable or nearly so from a larger supercell of 128 atoms", "program": "VASP 6.6.1 for the supercells and the alignment of the band edges, and our DFT code for the host's permittivities, gap in HSE06 and competing phases, with our own scripts for the search, the relaxations and the size correction", "known_error": "As it's run here, against 33 measured levels of 4d and 5d metals on a site (21 in Si or Ge), this method was 0.18 eV off on average, or 14% of the gap (35% at worst), and mostly too high, where guessing mid-gap is 26% off. Any that it didn't find in the gap (5) count as at its edge. That passed our mark. The tests of the method as it's run here weren't blind: the calculation, and our rules for which values count, were refined after results on those cases had been seen, though nothing was fitted to them. Formation energies were checked only for 8 interstitial 3d metals in Si, and were 0.43 eV (16%) from measured ones on average, and mostly too low.", "formation_energies": "They are VASP's, all lowered by 0.03 eV, which is our DFT code's difference from it on single points at a charge of +1, each with its own elements. That is because VASP's PAW files here are lighter."}, "values": {"host_band_gap_in_HSE06_eV": 2.5, "stable_charges": [2, 1, 0], "transition_levels": [{"charges": "+2/+1", "above_valence_band_eV": 1.11, "below_conduction_band_eV": 1.38}, {"charges": "+1/0", "above_valence_band_eV": 1.74, "below_conduction_band_eV": 0.76}], "formation_energy_with_fermi_level_at_valence_band_top_eV": {"+4": 0.72, "+3": 0.24, "+2": -0.08, "+1": 1.04, "0": 2.78, "-1": 5.33}, "formation_energy_with_fermi_level_in_mid_gap_eV": 2.29, "growth_for_these_energies": {"favours_the_defect": "most", "chemical_potentials_from_elements_at_0_K_eV": {"Mo": 0.0, "Mg": -1.83}, "in_equilibrium_with": ["the phases into which the crystal would decompose, in its place", "elemental Mo", "solid MoSe₂ from the Materials Project", "solid MgSe from the Materials Project"]}, "unpaired_electrons": {"+2": 2, "+1": 3, "0": 4}, "capture_of_a_carrier": {"charge_before": 2, "captures": "electron", "zero_phonon_line_eV": 1.38, "relaxation_energy_eV": 0.36, "mean_phonon_energy_meV": 22, "huang_rhys_factor": 16.4, "classical_barrier_to_nonradiative_capture_eV": 0.72, "emission_peak_if_radiative_eV": 1.02, "emission_width_at_300_K_eV": 0.33}}, "bader_charges": {"method": "Bader's partition of r²SCAN's density in our DFT code, on VASP's structures and spins, in units of e. They are usually much smaller than formal charges.", "by_the_cell's_charge": {"+2": {"guest": 1.28, "atom_that_it_replaces": 1.64, "nearest_neighbours": [{"element": "Se", "count": 4, "mean_charge": -0.75, "in_the_perfect_crystal": -1.04}]}, "+1": {"guest": 1.17, "atom_that_it_replaces": 1.64, "nearest_neighbours": [{"element": "Se", "count": 4, "mean_charge": -0.82, "in_the_perfect_crystal": -1.04}]}, "0": {"guest": 0.98, "atom_that_it_replaces": 1.64, "nearest_neighbours": [{"element": "Se", "count": 4, "mean_charge": -0.87, "in_the_perfect_crystal": -1.04}]}}}, "second_code": {"method": "Our DFT code repeated the stable states in r²SCAN as single points on VASP's structures and spins, with its own PAW files and its own energies of the elements. It then searched each for a lower electronic state, with the spin free and the atoms held. The structures, the band edges, any change in a larger supercell and any hydrogen-like estimate are taken from the first calculation, so those aren't checked.", "levels_above_valence_band": {"(+2/+1)": {"VASP_eV": 1.11, "dft_eV": 1.11, "difference_as_percent_of_the_gap": -0.1}, "(+1/0)": {"VASP_eV": 1.74, "dft_eV": 1.73, "difference_as_percent_of_the_gap": -0.3}}, "formation_energy_from_the_elements_in_mid_gap": {"VASP_eV": 4.14, "dft_eV": 4.11, "difference_as_percent": -0.6}, "search_by_charge": {"+2": "It found no state more than 0.05 eV lower.", "+1": "It found no state more than 0.05 eV lower.", "0": "It found no state more than 0.05 eV lower."}}}, "HSE06": {"method": {"name": "HSE06 supercell at one k-point, with the atoms relaxed from where r²SCAN left them after a search in PBEsol, and corrected for its size, with r²SCAN's changes of energy in a larger supercell of 128 atoms", "program": "Our DFT code, after the semilocal runs in VASP 6.6.1, with our own scripts for the search, the relaxations and the size correction", "known_error": "As it's run here, against 33 measured levels of 4d and 5d metals on a site (21 in Si or Ge), this method was 0.12 eV off on average, or 10% of the gap (32% at worst), and mostly too high, where guessing mid-gap is 26% off. Any that it didn't find in the gap (6) count as at its edge. That passed our mark. The tests of the method as it's run here weren't blind: the calculation, and our rules for which values count, were refined after results on those cases had been seen, though nothing was fitted to them."}, "values": {"host_band_gap_eV": 2.5, "stable_charges": [2, 1, 0], "transition_levels": [{"charges": "+2/+1", "above_valence_band_eV": 0.95, "below_conduction_band_eV": 1.54}, {"charges": "+1/0", "above_valence_band_eV": 1.6, "below_conduction_band_eV": 0.9}], "capture_of_a_carrier": {"charge_before": 2, "captures": "electron", "zero_phonon_line_eV": 1.54, "relaxation_energy_eV": 0.41, "mean_phonon_energy_meV": 23, "huang_rhys_factor": 17.7, "classical_barrier_to_nonradiative_capture_eV": 0.78, "emission_peak_if_radiative_eV": 1.13, "emission_width_at_300_K_eV": 0.35}}}, "DD-RSH-CAM": {"method": {"name": "DD-RSH-CAM supercell at one k-point, with the atoms relaxed from where r²SCAN left them after a search in PBEsol, and corrected for its size, with r²SCAN's changes of energy in a larger supercell of 128 atoms", "program": "Our DFT code, after the semilocal runs in VASP 6.6.1, with our own scripts for the search, the relaxations and the size correction", "known_error": "As it's run here, against 31 measured levels of 4d and 5d metals on a site (21 in Si or Ge), this method was 0.17 eV off on average, or 13% of the gap (32% at worst), and mostly too high, where guessing mid-gap is 25% off. Any that it didn't find in the gap (6) count as at its edge. That passed our mark. It gave no value for 2 more. The tests of the method as it's run here weren't blind: the calculation, and our rules for which values count, were refined after results on those cases had been seen, though nothing was fitted to them."}, "values": {"host_band_gap_eV": 3.2, "stable_charges": [2, 1, 0, -1], "transition_levels": [{"charges": "+2/+1", "above_valence_band_eV": 1.12, "below_conduction_band_eV": 2.08}, {"charges": "+1/0", "above_valence_band_eV": 1.84, "below_conduction_band_eV": 1.36}, {"charges": "0/-1", "above_valence_band_eV": 2.91, "below_conduction_band_eV": 0.29}], "capture_of_a_carrier": {"charge_before": 0, "captures": "hole", "zero_phonon_line_eV": 1.84, "relaxation_energy_eV": 0.39, "mean_phonon_energy_meV": 23, "huang_rhys_factor": 17.0, "classical_barrier_to_nonradiative_capture_eV": 1.34, "emission_peak_if_radiative_eV": 1.45, "emission_width_at_300_K_eV": 0.35}}}}, "agreement": "The functionals r²SCAN, HSE06 and DD-RSH-CAM agree that this defect can turn positive (a donor level), but not on whether it can also turn negative (an acceptor level): in r²SCAN and HSE06 it is stable at a charge of +2, +1 and 0; in DD-RSH-CAM at +2, +1, 0 and −1. A level counts here however deep it is, and needn't dope the crystal. Of the levels that can be compared, (+1/0) differs most: r²SCAN, HSE06 and DD-RSH-CAM put it 70%, 64% and 58% of the way up their gaps, and differ by 12% of the gap. These results aren't independent: the hybrids start from r²SCAN's structures and spins, or from each other's, and try no other charge, and r²SCAN takes HSE06's band edges.", "formation_energy_from_the_elements_in_mid_gap": {"about": "The guest comes from its element at 0 K, and any atom that it replaces returns to its own, so no compound limits their chemical potentials. The Fermi level is in the middle of HSE06's gap, and each method has its own lowest charge there. The elements have r²SCAN's structures and magnetic orders in each method, but for weak moments and moves worth under 0.05 eV, and any change that r²SCAN found in a larger supercell is added in each. Unless it's noted otherwise, the r²SCAN and rev-vdW-DF2 values are VASP's, shifted by our DFT code's difference from it on single points in r²SCAN. The HSE06 value comes from the same code and supercells as its levels, with no dispersion forces. The rev-vdW-DF2 value comes from single points in VASP on r²SCAN's structures and spins, at each charge within 0.5 eV of the lowest in r²SCAN. HSE06's and rev-vdW-DF2's formation energies haven't been checked against measurements. The charge in mid-gap is +1 in r²SCAN, +1 in HSE06, +2 in rev-vdW-DF2. HSE06's value rests on elemental Mo, and a hybrid is poorly suited to a metal with partly filled d bands.", "r²SCAN": {"program": "VASP, shifted towards our DFT code", "charge": 1, "energy_eV": 4.11}, "HSE06": {"program": "our DFT code", "charge": 1, "energy_eV": 3.93, "by_charge_with_fermi_level_at_valence_band_top_eV": {"+2": 1.73, "+1": 2.68, "0": 4.28}}, "rev-vdW-DF2": {"program": "VASP, shifted towards our DFT code", "charge": 2, "energy_eV": 4.41}, "agreement": {"on_the_sign": "they agree", "spread_eV": 0.48, "spread_as_percent_of_the_mean_size": 12}}, "explaining_quantities": {"about": "These are for the first supercell, and the charges that came out stable, except those whose energy is only an estimate. Each functional relaxes from the last one's structure, and stops once it's predicted to gain under 8 meV more (16 in r²SCAN, after its first step), so distances may be a few hundredths of an Å off its own minimum, or still the last one's. One k-point can split bonds that should be equal, by as much as 6% for a soft centre in a narrow gap, and so a splitting of that size doesn't show a real distortion. A guest's move off its site may be false too. Orbitals are Kohn–Sham ones at the supercell's one k-point, which misses the band edges, and count from that functional's own valence-band top with no correction for the cell's charge, so they aren't transition levels. The nearest atoms needn't all be bonded.", "host_band_edges_on_r²SCAN's_structure_with_the_mean_potentials_aligned": {"r²SCAN": {"valence_band_top_eV": 0.0, "conduction_band_bottom_eV": 1.95}, "HSE06": {"valence_band_top_eV": -0.34, "conduction_band_bottom_eV": 2.16}}, "host_static_permittivity_in_r²SCAN_principal_values": [9.2, 9.2, 9.2], "r²SCAN": {"moments_and_shares": "within VASP's atomic spheres", "nearest_atoms_of_the_replaced_atom_Å": {"Se": [2.52, 2.52, 2.52, 2.52]}, "by_charge": {"+2": {"nearest_atoms_Å": {"Se": [2.44, 2.44, 2.44, 2.44]}, "guest_off_its_site_Å": 0.03, "largest_move_of_a_host_atom_Å": 0.11, "the_cell's_moment_μB": 2, "moment_on_the_guest_μB": 1.65, "highest_filled_orbital": {"eV": -0.11, "percent_on_the_guest": 36}, "lowest_empty_orbital": {"eV": 1.43, "percent_on_the_guest": 65}}, "+1": {"nearest_atoms_Å": {"Se": [2.5, 2.5, 2.5, 2.53]}, "guest_off_its_site_Å": 0.13, "largest_move_of_a_host_atom_Å": 0.14, "the_cell's_moment_μB": 3, "moment_on_the_guest_μB": 2.38, "highest_filled_orbital": {"eV": 0.98, "percent_on_the_guest": 63}, "lowest_empty_orbital": {"eV": 1.71, "percent_on_the_guest": 68}}, "0": {"nearest_atoms_Å": {"Se": [2.53, 2.57, 2.6, 2.61]}, "guest_off_its_site_Å": 0.02, "largest_move_of_a_host_atom_Å": 0.11, "the_cell's_moment_μB": 4, "moment_on_the_guest_μB": 3.08, "highest_filled_orbital": {"eV": 1.53, "percent_on_the_guest": 68}, "lowest_empty_orbital": {"eV": 1.96, "percent_on_the_guest": 71}}}}, "HSE06": {"moments_and_shares": "Hirshfeld's and Voronoi's, in our DFT code", "nearest_atoms_of_the_replaced_atom_Å": {"Se": [2.52, 2.52, 2.52, 2.52]}, "by_charge": {"+2": {"nearest_atoms_Å": {"Se": [2.43, 2.43, 2.43, 2.43]}, "guest_off_its_site_Å": 0.03, "largest_move_of_a_host_atom_Å": 0.12, "the_cell's_moment_μB": 2, "moment_on_the_guest_μB": 1.64, "highest_filled_orbital": {"eV": -0.2, "percent_on_the_guest": 13}, "lowest_empty_orbital": {"eV": 1.99, "percent_on_the_guest": 49}}, "+1": {"nearest_atoms_Å": {"Se": [2.48, 2.48, 2.48, 2.51]}, "guest_off_its_site_Å": 0.15, "largest_move_of_a_host_atom_Å": 0.13, "the_cell's_moment_μB": 3, "moment_on_the_guest_μB": 2.41, "highest_filled_orbital": {"eV": 0.83, "percent_on_the_guest": 45}, "lowest_empty_orbital": {"eV": 2.33, "percent_on_the_guest": 53}}, "0": {"nearest_atoms_Å": {"Se": [2.53, 2.55, 2.56, 2.58]}, "guest_off_its_site_Å": 0.06, "largest_move_of_a_host_atom_Å": 0.09, "the_cell's_moment_μB": 4, "moment_on_the_guest_μB": 3.17, "highest_filled_orbital": {"eV": 1.42, "percent_on_the_guest": 51}, "lowest_empty_orbital": {"eV": 2.72, "percent_on_the_guest": 56}}}}, "DD-RSH-CAM": {"moments_and_shares": "Hirshfeld's and Voronoi's, in our DFT code", "nearest_atoms_of_the_replaced_atom_Å": {"Se": [2.51, 2.51, 2.51, 2.51]}, "by_charge": {"+2": {"nearest_atoms_Å": {"Se": [2.41, 2.41, 2.42, 2.42]}, "guest_off_its_site_Å": 0.02, "largest_move_of_a_host_atom_Å": 0.12, "the_cell's_moment_μB": 2, "moment_on_the_guest_μB": 1.69, "highest_filled_orbital": {"eV": -0.24, "percent_on_the_guest": 5}, "lowest_empty_orbital": {"eV": 2.52, "percent_on_the_guest": 48}}, "+1": {"nearest_atoms_Å": {"Se": [2.49, 2.49, 2.49, 2.53]}, "guest_off_its_site_Å": 0.15, "largest_move_of_a_host_atom_Å": 0.17, "the_cell's_moment_μB": 3, "moment_on_the_guest_μB": 2.5, "highest_filled_orbital": {"eV": 0.67, "percent_on_the_guest": 41}, "lowest_empty_orbital": {"eV": 2.85, "percent_on_the_guest": 53}}, "0": {"nearest_atoms_Å": {"Se": [2.54, 2.56, 2.58, 2.6]}, "guest_off_its_site_Å": 0.06, "largest_move_of_a_host_atom_Å": 0.12, "the_cell's_moment_μB": 4, "moment_on_the_guest_μB": 3.27, "highest_filled_orbital": {"eV": 1.31, "percent_on_the_guest": 48}, "lowest_empty_orbital": {"eV": 3.31, "percent_on_the_guest": 56}}, "-1": {"nearest_atoms_Å": {"Se": [2.58, 2.63, 2.63, 2.63]}, "guest_off_its_site_Å": 0.13, "largest_move_of_a_host_atom_Å": 0.2, "the_cell's_moment_μB": 5, "moment_on_the_guest_μB": 3.92, "highest_filled_orbital": {"eV": 2.1, "percent_on_the_guest": 57}, "lowest_empty_orbital": {"eV": 4.07, "percent_on_the_guest": 1}}}}}, "structure": {"host": {"relaxed_in": "r²SCAN", "relaxed_by": "our DFT code", "cell": {"a": 11.404}, "sites": [["Mg", "4a", 0, 0, 0], ["Zn", "4b", 0.5, 0.5, 0.5], ["Zn", "24g", 0.0001, 0.25, 0.25], ["Se", "16e", 0.128, 0.128, 0.128], ["Se", "16e", 0.6251, 0.6251, 0.6251]], "starting_structure": "an ordered model of a disordered alloy, made by putting other elements into a structure from the Materials Project or the Crystallography Open Database and relaxing it with the learned potential PET-OMat"}, "defect_in_r²SCAN": {"supercell_vectors_Å": [[0.0, 11.404, 0.0], [-11.404, 0.0, 0.0], [0.0, 0.0, 11.404]], "the_16_nearest_atoms_from_the_guest_by_charge_Å": {"+2": [["Se", -1.41, -1.41, 1.41], ["Se", 1.4, 1.39, 1.44], ["Se", 1.39, -1.44, -1.4], ["Se", -1.44, 1.39, -1.4], ["Zn", 2.87, 0.04, -2.87], ["Zn", 0.04, 2.87, -2.87], ["Zn", 2.87, 2.87, -0.05], ["Zn", -0.09, 2.87, 2.91], ["Zn", 2.87, -0.09, 2.91], ["Zn", 2.87, -2.91, 0.09], ["Zn", -2.91, 2.87, 0.09], ["Zn", -0.09, -2.91, -2.87], ["Zn", -2.91, -0.09, -2.87], ["Zn", -2.91, 0.05, 2.9], ["Zn", 0.05, -2.91, 2.9], ["Zn", -2.91, -2.91, -0.05]], "+1": [["Se", 1.51, -1.29, -1.51], ["Se", 1.51, 1.51, 1.3], ["Se", -1.29, 1.51, -1.51], ["Se", -1.46, -1.46, 1.47], ["Zn", -2.83, -2.83, -0.09], ["Zn", -2.83, 0.1, 2.84], ["Zn", 0.1, -2.84, 2.84], ["Zn", -2.77, 2.92, -0.04], ["Zn", -2.77, 0.05, -2.92], ["Zn", 2.92, -2.77, -0.04], ["Zn", 0.05, -2.77, -2.92], ["Zn", 0.05, 2.92, 2.78], ["Zn", 2.93, 0.05, 2.78], ["Zn", 2.95, 0.13, -2.95], ["Zn", 0.13, 2.95, -2.95], ["Zn", 2.95, 2.95, -0.12]], "0": [["Se", -1.43, 1.46, -1.5], ["Se", 1.43, -1.46, -1.56], ["Se", 1.46, 1.56, 1.49], ["Se", -1.53, -1.5, 1.5], ["Zn", 2.81, -2.83, -0.03], ["Zn", 2.82, 0.03, 2.84], ["Zn", -2.84, 2.83, -0.01], ["Zn", -0.02, -2.86, 2.86], ["Zn", -2.85, -0.02, -2.86], ["Zn", -2.87, -2.86, -0.01], ["Zn", 2.85, 2.88, -0.02], ["Zn", -2.88, 0.01, 2.86], ["Zn", 2.85, 0.02, -2.89], ["Zn", -0.04, 2.88, 2.88], ["Zn", 0.02, 2.87, -2.88], ["Zn", -0.04, -2.88, -2.88]]}}}, "notes": {"on all the methods": ["Charges from +4 to −2 were calculated, in a supercell of 64 atoms whose images lie 11.4 Å apart. There, at one mean-value k-point, away from Γ, VASP relaxed 46 defect structures with PBEsol, and then, with r²SCAN, the best at each charge that the defect held. A relaxation stops, often at its first step in the second functional, once it is predicted to gain under 4 meV more in the first or 8 meV in the second (16 after its first step), and that gain is counted. One that runs out of steps may have up to 50 meV left. The size correction (after Kumagai and Oba) uses a static permittivity of 9.2. Of the structures in PBEsol, 20 began from random distortions, at charges of +3, +2, +1, 0 and −1. Where PBEsol left other forms near the best there, the lowest few were relaxed in r²SCAN too. That stage found no clearly lower state that is counted. Afterwards the best structure was relaxed again in r²SCAN with another net moment: 4 μB at 0 and 5 μB at −1. Such starting structures were picked by the spins that a hybrid or a second code had found in a first pass, by close d orbitals, or by the next charge's new spin. That gave a lower state, in the first supercell by 0.28 eV at 0 (from 0 to 4 μB) and 0.73 eV at −1 (from 1 to 5 μB).", "Only the nearest neighbours are listed, so longer bonds may be left out.", "Every value leaves out spin–orbit coupling, which in r²SCAN narrows the host's gap by 0.12 eV (6%).", "The host was relaxed with its symmetry kept. On a coarser k-mesh that both codes took, VASP's gap with the supercell's PAW files differs from our DFT code's in HSE06 by −0.019 eV (−0.7%), and in DD-RSH-CAM by −0.023 eV (−0.7%).", "DD-RSH-CAM's share of exact exchange comes from the electronic permittivity in r²SCAN, and wasn't made self-consistent. Fitted to the screening in the random-phase approximation on r²SCAN's bands, its inverse range is 1.22 Å⁻¹.", "The search can still miss a lower structure. In 91 settled defects of a random sample, twelve further random starting structures at each charge that they held lowered the least energy at some Fermi level by over 0.1 eV in 11, in r²SCAN's first supercell. The median of those falls was 0.4 eV (17% of the gap), and the largest 1.9 eV. Counting unstable charges too, 27 of 424 states fell by over 0.1 eV. This record's values include no such further random structures.", "To scale any error here, 0.1 eV is 4% of this crystal's gap in HSE06. The tests and other runs of ours that the methods' notes cite mostly used earlier builds of the programs."], "on r²SCAN": ["Aligned by the mean electrostatic potential, HSE06's valence-band top lies 0.34 eV below r²SCAN's, and its conduction-band bottom 0.20 eV above r²SCAN's, whose gap is 1.95 eV with the supercell's settings. Unless it is said below, a deep level stays put while those edges move, so its depth changes by that edge's shift.", "With r²SCAN, VASP also relaxed the states that are stable or nearly so in a larger supercell, of 128 atoms whose images lie 16.1 Å apart, and corrected them likewise. That changed their energies by +0.09 eV at +2, +0.09 eV at +1, +0.01 eV at 0 and +0.06 eV at −1. The results include those changes, while the structures and the relaxation that follows a capture are the first cell's. Any other charge takes the change of the nearest one that was repeated. Counting from the valence-band top, the first cell alone gave (+2/+1) at 1.11 eV; (+1/0) at 1.82 eV.", "No negative state was found to be stable in the gap (though the crossing (0/−1) lies only 0.06 eV inside the conduction band).", "At a charge of +2, with two unpaired electrons and 90% of the atoms' spin on one Mo, it has 4 Se at 2.44 Å, where Mg had 4 Se at 2.53 Å. At a charge of +1, with three unpaired electrons and 90% of the atoms' spin on one Mo, it has 4 Se at 2.50 to 2.53 Å, where Mg had 4 Se at 2.53 Å. At a charge of 0, with four unpaired electrons and 92% of the atoms' spin on one Mo, it has 4 Se at 2.53 to 2.61 Å, where Mg had 4 Se at 2.53 Å.", "These energies put the crystal 8 meV per atom above its competing phases of other formulas, which is within the functional's error, so it is taken as level with them, which narrows the chemical potentials' range or fixes them.", "At a charge of +2 the defect can capture an electron from the conduction-band bottom, which frees 1.38 eV. The atoms then move, by 3.7 amu^½ Å in mass-weighted distance, and give 0.36 eV to phonons, so the emission peaks at 1.02 eV. Of that relaxation, 0.07 eV is the correction for the cell's size, mostly for the ions' polarisation beyond it. The motion and its forces are only those within the cell. By the forces that set off that motion, the phonons' mean energy is 22 meV, and so the Huang–Rhys factor is 16. That makes the band 0.21 eV wide at half its height in the cold, and 0.33 eV at 300 K. The two states' parabolas cross 0.72 eV up, which is the classical barrier to capture without light. Any error in HSE06's gap passes into these energies. Stiff modes rule the phonons' mean energy, so the Huang–Rhys factor is a lower bound. This isn't the light of a transition within Mo's own d or f shells, which wasn't calculated. In our tests of an earlier version of this method in GaN, emission peaks were 0.15 to 0.9 eV too low, or 4 to 26% of its gap.", "Where Mo has a partly filled d or f shell, its levels are less sure, since r²SCAN misplaces such a shell.", "With the Fermi level at the valence-band top, the formation energy is 9.94 eV at a charge of −2. By these runs that charge is never stable, and in a larger cell the defect may not keep it.", "With the Fermi level less than 0.04 eV above the valence-band top its energy is below zero, so it would form until it had pushed the Fermi level back.", "The size correction reaches 2.7 eV in the first supercell, so the energy at a charge of +4 and +3 is less sure. HSE06 often makes so wide a gap too narrow, by a few tenths of an eV or, in the widest, by over 2 eV, so levels may lie further from one edge or both than is given, and one just inside the true gap may be missed. The edges' error also passes into the formation energies of charged states, and of those with a shallow or localised carrier.", "The chemical potentials rest on energies at 0 K in r²SCAN, by our DFT code, of the elements, the host and any competing phases, each relaxed within its symmetry and searched for lower magnetic states in small cells. Those phases were picked from lists of known and predicted crystals by earlier calculations and learned potentials' estimates, so one may have been missed. Unmeasured cells that seem to be only the host with a little of the guest weren't counted."], "on HSE06": ["Our DFT code then relaxed the perfect cell and twelve of the defect's structures in HSE06, on the same lattice. The perfect cell's atoms hardly moved. The valence-band top and the gap of 2.50 eV are HSE06's by our DFT code for the crystal's own cell, whose atoms were relaxed likewise, but on a k-mesh and with its symmetry kept. That hardly changed the gap.", "At each structure's end our DFT code searched for a lower electronic state, with the net spin free. The atoms were held in that search, so it can miss a state that is lower only once they have moved. At a charge of −2 it found a state 0.51 eV lower, with a net moment of 4.0 μB, which isn't counted, since a carrier is in a band or a wide orbital there, which gains too much by exchange with itself in so small a cell.", "With r²SCAN, VASP also relaxed the states that are stable or nearly so in a larger supercell, of 128 atoms whose images lie 16.1 Å apart, and corrected them likewise. That changed their energies by +0.09 eV at +2, +0.09 eV at +1, +0.01 eV at 0 and +0.06 eV at −1. HSE06 wasn't run in that cell, and its energies at those charges are given the same changes. Any other charge takes the change of the nearest one that was repeated.", "As the Fermi level rises through the gap, the defect's charge goes from +2 to +1, then 0. (+2/+1) lies 0.95 eV above the valence-band top and 1.54 eV below the conduction-band bottom. (+1/0) lies 1.60 eV above the valence-band top and 0.90 eV below the conduction-band bottom. No negative state was found to be stable in the gap (though the crossing (0/−1) lies only 0.08 eV inside the conduction band).", "Counting from the valence-band top, the study from r²SCAN's energies, in the same gap, has (+2/+1) at 1.11 eV; (+1/0) at 1.74 eV.", "At a charge of +2, with two unpaired electrons and 81% of the atoms' spin on one Mo, it has 4 Se at 2.43 Å, where Mg had 4 Se at 2.53 Å. At a charge of +1, with three unpaired electrons and 80% of the atoms' spin on one Mo, it has 4 Se at 2.48 to 2.51 Å, where Mg had 4 Se at 2.53 Å. At a charge of 0, with four unpaired electrons and 79% of the atoms' spin on one Mo, it has 4 Se at 2.53 to 2.58 Å, where Mg had 4 Se at 2.53 Å.", "The defect's own relaxation in HSE06 gained 0.03 eV at +4, 0.02 eV at +3, 0.01 eV at +2, 0.01 eV at +1, 0.02 eV at 0, 0.02 eV at −1 and 0.02 eV at −2.", "At a charge of +2 the defect can capture an electron from the conduction-band bottom, which frees 1.54 eV. The atoms then move, by 3.8 amu^½ Å in mass-weighted distance, and give 0.41 eV to phonons, so the emission peaks at 1.13 eV. Of that relaxation, 0.07 eV is the correction for the cell's size, mostly for the ions' polarisation beyond it. The motion and its forces are only those within the cell. By the forces that set off that motion, the phonons' mean energy is 23 meV, and so the Huang–Rhys factor is 18. That makes the band 0.23 eV wide at half its height in the cold, and 0.35 eV at 300 K. The two states' parabolas cross 0.78 eV up, which is the classical barrier to capture without light. Any error in HSE06's gap passes into these energies. Stiff modes rule the phonons' mean energy, so the Huang–Rhys factor is a lower bound. This isn't the light of a transition within Mo's own d or f shells, which wasn't calculated. This hybrid's light, as it's calculated here, wasn't checked against measurement.", "Where Mo has a partly filled d or f shell, its levels are less sure, since its starting structures and spins come from semilocal functionals, and a hybrid too can misplace such a shell.", "HSE06 often makes so wide a gap too narrow, by a few tenths of an eV or, in the widest, by over 2 eV, so levels may lie further from one edge or both than is given, and one just inside the true gap may be missed."], "on DD-RSH-CAM": ["Our DFT code then relaxed the perfect cell and twelve of the defect's structures in DD-RSH-CAM, on the same lattice. The perfect cell's atoms moved by up to 0.01 Å, which gained 0.02 eV, and the defect's structures were given the same moves beforehand. The valence-band top and the gap of 3.20 eV are DD-RSH-CAM's by our DFT code for the crystal's own cell, whose atoms were relaxed likewise, but on a k-mesh and with its symmetry kept. That hardly changed the gap. DD-RSH-CAM's share of exact exchange falls from 100% at short range to 16% at long range, which is the inverse of the crystal's electronic permittivity, and is half way between at 0.4 Å.", "At each structure's end our DFT code searched for a lower electronic state, with the net spin free. The atoms were held in that search, so it can miss a state that is lower only once they have moved. At a charge of −2 it found a state 0.65 eV lower, with a net moment of 4.0 μB, which isn't counted, since a carrier is in a band or a wide orbital there, which gains too much by exchange with itself in so small a cell.", "With r²SCAN, VASP also relaxed the states that are stable or nearly so in a larger supercell, of 128 atoms whose images lie 16.1 Å apart, and corrected them likewise. That changed their energies by +0.09 eV at +2, +0.09 eV at +1, +0.01 eV at 0 and +0.06 eV at −1. DD-RSH-CAM wasn't run in that cell, and its energies at those charges are given the same changes. Any other charge takes the change of the nearest one that was repeated.", "As the Fermi level rises through the gap, the defect's charge goes from +2 to +1, then 0, then −1. (+2/+1) lies 1.12 eV above the valence-band top and 2.08 eV below the conduction-band bottom. (+1/0) lies 1.84 eV above the valence-band top and 1.36 eV below the conduction-band bottom. (0/−1) lies 2.91 eV above the valence-band top and 0.29 eV below the conduction-band bottom.", "Counting from the valence-band top, the study from r²SCAN's energies, in HSE06's gap of 2.5 eV, has (+2/+1) at 1.11 eV; (+1/0) at 1.74 eV. That puts (+2/+1) 1.38 eV and (+1/0) 0.76 eV below HSE06's conduction-band bottom.", "At a charge of +2, with two unpaired electrons and 84% of the atoms' spin on one Mo, it has 4 Se at 2.41 Å, where Mg had 4 Se at 2.52 Å. At a charge of +1, with three unpaired electrons and 83% of the atoms' spin on one Mo, it has 4 Se at 2.49 to 2.53 Å, where Mg had 4 Se at 2.52 Å. At a charge of 0, with four unpaired electrons and 82% of the atoms' spin on one Mo, it has 4 Se at 2.54 to 2.60 Å, where Mg had 4 Se at 2.52 Å. At a charge of −1, with five unpaired electrons and 78% of the atoms' spin on one Mo, it has 4 Se at 2.58 to 2.63 Å, where Mg had 4 Se at 2.52 Å.", "The defect's own relaxation in DD-RSH-CAM gained 0.04 eV at +4, 0.02 eV at +3, 0.01 eV at +2, 0.00 eV at +1, 0.01 eV at 0, 0.03 eV at −1 and 0.10 eV at −2.", "At a charge of 0 the defect can capture a hole from the valence-band top, which frees 1.84 eV. The atoms then move, by 3.6 amu^½ Å in mass-weighted distance, and give 0.39 eV to phonons, so the emission peaks at 1.45 eV. Of that relaxation, 0.09 eV is the correction for the cell's size, mostly for the ions' polarisation beyond it. The motion and its forces are only those within the cell. By the forces that set off that motion, the phonons' mean energy is 23 meV, and so the Huang–Rhys factor is 17. That makes the band 0.22 eV wide at half its height in the cold, and 0.35 eV at 300 K. The two states' parabolas cross 1.3 eV up, which is the classical barrier to capture without light. Any error in DD-RSH-CAM's gap passes into these energies. Stiff modes rule the phonons' mean energy, so the Huang–Rhys factor is a lower bound. This isn't the light of a transition within Mo's own d or f shells, which wasn't calculated. This hybrid's light, as it's calculated here, wasn't checked against measurement.", "Where Mo has a partly filled d or f shell, its levels are less sure, since its starting structures and spins come from semilocal functionals, and a hybrid too can misplace such a shell."]}, "run_times": ["HSE06 single point, with a search for lower states, in our DFT code, 2 runs (64 atoms): 235 to 993 s each on 8 vCPUs (AMD EPYC).", "HSE06 relaxation, with a search for lower states, in our DFT code, 14 runs (64 atoms): 91 to 3,140 s each on 8 vCPUs (AMD EPYC, Intel Xeon).", "HSE06 band edges of the host in our DFT code (16 atoms): 20 s on 16 vCPUs (AMD EPYC).", "HSE06 relaxation of the host's own cell in our DFT code (16 atoms): 105 s on 8 vCPUs (Intel Xeon).", "HSE06 band edges of the host in our DFT code (16 atoms): 64 s on 8 vCPUs (AMD EPYC).", "DD-RSH-CAM single point, with a search for lower states, in our DFT code, 2 runs (64 atoms): 280 to 830 s each on 8 vCPUs (AMD EPYC).", "DD-RSH-CAM relaxation, with a search for lower states, in our DFT code, 14 runs (64 atoms): 210 to 7,467 s each on 8 vCPUs (AMD EPYC, Intel Xeon).", "DD-RSH-CAM band edges of the host in our DFT code (16 atoms): 48 s on 16 vCPUs (AMD EPYC).", "DD-RSH-CAM relaxation of the host's own cell in our DFT code (16 atoms): 224 s on 8 vCPUs (Intel Xeon).", "DD-RSH-CAM band edges of the host in our DFT code (16 atoms): 260 s on 8 vCPUs (Intel Xeon).", "HSE06 single point of a reference in our DFT code, 2 runs (1 to 2 atoms): 11 to 17 s each on 8 vCPUs (AMD EPYC).", "r²SCAN single point, with a search for lower states, in our DFT code, 4 runs (64 atoms): 57 to 212 s each on 8 vCPUs (AMD EPYC, Intel Xeon).", "r²SCAN single point of a reference in our DFT code, 2 runs (1 to 2 atoms): 3 to 4 s each on 8 vCPUs (AMD EPYC)."]}